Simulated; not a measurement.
{"formula": "ScCuZn2", "space_group": "F-43m", "property": "relaxed structure and formation energy", "method": {"name": "r²SCAN", "program": "dft", "known_error": "On alloys and other crystals with few anions or none in our tests, it missed measured formation enthalpies by 0.05 eV per atom and volumes by 1.5% on average. Its competing phases and elements may have used any of our builds. Put on one zero, their energies agreed within 0.13 meV per atom in nine of ten, but about one magnetic run in fifty ended in another state."}, "notes": ["A learned potential took the relaxation's first steps, and DFT finished it. No distortion of lower symmetry was looked for, except any that an order of spins or orbitals brings, so the crystal may be unstable against one.", "The hull is built from a list of measured and predicted phases of these elements, in the same method. Most of those were relaxed by a learned potential and then loosely by DFT, which in a few left the potential's cell as it was.", "In our tests the cohesive energies of 22 transition metals missed by 0.4 eV per atom on average, and a compound carries its elements' errors in proportion.", "The states at the Fermi level are averaged over about 0.1 eV.", "A label such as Zn1 counts that element's sites, in the structure's order.", "The formation energy is relative to hcp Sc (ferromagnetic in r²SCAN, unlike the real metal; the moments lower that metal by about 40 meV per Sc atom), fcc Cu and hcp Zn."], "structure": {"cell": {"a": 6.205}, "sites": [["Sc", "4a", 0, 0, 0], ["Cu", "4c", 0.25, 0.25, 0.25], ["Zn", "4b", 0.5, 0.5, 0.5], ["Zn", "4d", 0.75, 0.75, 0.75]], "relaxed_in": "r²SCAN", "before_relaxation": {"source": "a calculated one from the Alexandria database", "space_group": "F-43m", "cell": {"a": 6.282}, "sites": [["Sc", "4a", 0, 0, 0], ["Cu", "4c", 0.25, 0.25, 0.25], ["Zn", "4b", 0.5, 0.5, 0.5], ["Zn", "4d", 0.75, 0.75, 0.75]]}}, "values": {"formation_energy_eV_per_atom": -0.303, "energy_above_hull_meV_per_atom": 31, "cohesive_energy_eV_per_atom": 3.02, "band_gap_eV": 0.0, "states_at_fermi_level_per_eV_per_atom": 0.36, "unenhanced_sommerfeld_coefficient_mJ_per_K2_per_mol_of_atoms": 0.85, "density_g_per_cm3": 6.65, "volume_Å3_per_atom": 14.93, "magnetic_order": "none", "dimensions_of_bonding": 3, "is_polar": false, "nearest_neighbours_Å": {"Cu–Zn": 2.69, "Sc–Cu": 2.69, "Sc–Zn": 2.69}, "neighbours": {"Sc": "4 Cu at 2.69 Å and 10 Zn (4 at 2.69 and 6 at 3.10 Å)", "Cu": "10 Zn (4 at 2.69 and 6 at 3.10 Å) and 4 Sc at 2.69 Å", "Zn1": "4 Cu at 2.69 Å, 4 Zn at 2.69 Å and 6 Sc at 3.10 Å", "Zn2": "4 Sc at 2.69 Å, 4 Zn at 2.69 Å and 6 Cu at 3.10 Å"}, "lowest_mixture_of_other_formulas": [{"formula": "ScZn2", "space_group": "P6/mmm", "share_of_atoms": 0.45, "formation_energy_eV_per_atom": -0.407, "structure_is_by_analogy": true}, {"formula": "Sc2Cu7Zn3", "space_group": "Cm", "share_of_atoms": 0.343, "formation_energy_eV_per_atom": -0.251, "structure_is_from": "our own calculations"}, {"formula": "Sc6Cu7Zn16", "space_group": "Fm-3m", "share_of_atoms": 0.207, "formation_energy_eV_per_atom": -0.318, "structure_is_by_analogy": true}], "energy_above_that_mixture_meV_per_atom": 31}, "notes_on_the_results": {"notes": ["Another structure of this formula, one from Alexandria in space group Cmcm, lies 15 meV per atom below the crystal. That structure has a formation energy of −0.318 eV per atom and 15.5 Å³ per atom, and is listed with 8 atoms in its primitive cell. On its own mesh of k-points, that structure's gap is zero in r²SCAN.", "No lower state came from starting with parallel spins."]}, "run_times": {"relaxation_and_ground_state": ["The learned potential PET-MAD, first guess at the structure, which DFT may not use (4 atoms): 9 s on 4 vCPUs (Intel Xeon).", "r²SCAN single point, 4 runs (4 atoms): from 4 s (8×8×8 k-mesh, light settings) to 8 s (6×6×6 k-mesh, spin-polarised) on 4 vCPUs (AMD EPYC), summing to 22 s.", "r²SCAN relaxation, 2 runs (4 atoms, 4 steps): 9 s (9×9×9 k-mesh) and 11 s (15×15×15 k-mesh) on 4 vCPUs (AMD EPYC).", "r²SCAN single point with band energies (4 atoms, 9×9×9 k-mesh, bands at 132 k-points): 9 s on 4 vCPUs (AMD EPYC).", "Together these used 4.0 vCPU-minutes."]}}